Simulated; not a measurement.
{"formula": "Mn8Si2B3", "space_group": "Pmmn", "property": "magnetic moments under pressure", "method": {"name": "r²SCAN, from cells of slightly less and more volume with the shape and atoms relaxed, at 0 K", "program": "dft", "known_error": "In our tests of r²SCAN on three strongly magnetic metals, the net moment's fall with pressure was within 12% of the measured one in two of them, but three times too small in YFe₂, and in 29 crystals whose d ln m/d ln V was 1 or more, another meta-GGA found no magnetic order in half, and typically differed by a factor of two in the rest."}, "notes": ["r²SCAN can give V, Cr or Mn moments that are too large, or that the real metal lacks, and may then make it far too soft. In one test, on ten metals in which a third or more of the atoms were of those elements and had at least 1 μB, three bulk moduli were 24 to 43% below the measured ones, and the rest within 18%.", "The remaining notes are on the crystal's structure and ground state.", "r²SCAN can give a metal moments that are too large, or that the real one lacks, and can choose the wrong order.", "r²SCAN's large moments on Mn made several metals' volumes over 5% too large in our tests."], "caution": "The crystal's structure or ground state is in some doubt; see the notes after the results.", "structure": {"origin_choice": 2, "cell": {"a": 3.014, "b": 15.229, "c": 6.136}, "sites": [["Mn", "2a", 0.25, 0.25, 0.0573], ["Mn", "2b", 0.25, 0.75, 0.2974], ["Mn", "4e", 0.25, 0.0302, 0.19], ["Mn", "4e", 0.25, 0.1086, 0.6459], ["Mn", "4e", 0.25, 0.664, 0.6538], ["Si", "4e", 0.25, 0.6252, 0.0384], ["B", "2a", 0.25, 0.25, 0.4732], ["B", "4e", 0.25, 0.5278, 0.5363]], "relaxed_in": "r²SCAN", "starting_structure": "a calculated one from the Open Quantum Materials Database"}, "values": {"log_moment_slope_with_log_volume": 1.1, "hydrostatic_bulk_modulus_GPa": 152}, "ground_state": {"method": "r²SCAN", "program": "dft", "energy_above_hull_meV_per_atom": 65, "magnetic_order": "antiferromagnetic", "kind_of_order_is_decided_in_this_method": false}, "notes_on_the_results": {"notes": ["With 2% less and more volume (steps of 0.02 in ln V), and the shape and atoms relaxed, in the same magnetic order, the pressure changes by +3.18 and −2.91 GPa, which is a bulk modulus of 152 GPa. Each 1% of volume changes a by 0.34%, b by 0.30% and c by 0.37%.", "The integral of the spin density's size, which is 1.81 μB per atom, changes by −2.23% when squeezed and by +2.17% when stretched, so d ln m/d ln V is 1.10.", "The remaining notes are on the crystal's structure and ground state.", "The magnetic order is undecided, since the lowest states are too close to rank with confidence."]}, "run_times": {"this_property": ["r²SCAN relaxation in a fixed cell, 8 runs (52 atoms, 168 k-points, spin-polarised): from 70 s (2 steps) to 4.6 min (4 steps) on 16 vCPUs, summing to 15 min."]}}